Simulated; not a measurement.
{"formula": "Bi2RuO6", "space_group": "P4_2/mnm", "property": "magnetic ground state among collinear orders", "method": {"name": "r²SCAN", "program": "dft", "known_error": "On oxides and halides that come out as metals without a U in our tests, it told rightly whether a magnet has a net moment or is an antiferromagnet in 25 of 44, and gave moments to 32 of 38 that have no magnetic order. Its competing phases and elements may have used one too. Put on one zero, their energies agreed within 0.13 meV per atom in nine of ten, but about one magnetic run in fifty ended in another state."}, "notes": ["The moments are spins alone, and a site's is that within a sphere whose radius is about 0.4 of its atom's shortest bond. That holds only a third to three quarters of a 4d or 5d ion's spin.", "A label such as O1 counts that element's sites, in the structure's order.", "The values with spin–orbit coupling rest on a further run, with no atom moved and the spins started along c. All the others leave it out.", "Without a U, r²SCAN can turn an insulating oxide or halide with moments into a metal.", "The magnetic orders were compared without spin–orbit coupling, which is strong on Ru, and can change which is lowest.", "r²SCAN can give a metal moments that are too large, or that the real one lacks, and can choose the wrong order."], "caution": "Some of these results are doubtful; see the notes after them.", "values": {"magnetic_order": "antiferromagnetic", "kind_of_order_is_decided_in_this_method": true, "net_moment_μB_per_formula_unit": 0.0, "site_moments_μB": {"Ru": [1.2, -1.2, 1.17, -1.17], "O1": [0.08, -0.08, 0.03, -0.03], "O2": [0.07, -0.07, 0.04, -0.04]}, "with_spin_orbit": {"sizes_of_spin_moments_μB": {"Ru": 1.15}}, "without_it_on_the_same_k_points": {"sizes_of_spin_moments_μB": {"Ru": 1.18}}, "list_of_orders": [{"order": "the ground state's order (spins opposed in all of the Ru–Ru pairs at 4.98 Å and half at 6.14 Å)", "energy_meV_per_magnetic_atom": -22}, {"order": "parallel spins", "energy_meV_per_magnetic_atom": 0}, {"order": "spins opposed in none of the Ru–Ru pairs at 4.98 Å and half at 6.14 Å", "energy_meV_per_magnetic_atom": 5.1}, {"order": "spins opposed in none of the Ru–Ru pairs at 4.98 Å and all at 6.14 Å", "energy_meV_per_magnetic_atom": 10.9}]}, "structure": {"cell": {"a": 4.973, "c": 10.072}, "sites": [["Bi", "4e", 0, 0, 0.3338], ["Ru", "2a", 0, 0, 0], ["O", "4f", 0.2779, 0.2779, 0], ["O", "8j", 0.318, 0.318, 0.3528]], "relaxed_in": "r²SCAN", "starting_structure": "a calculated one from the Alexandria database"}, "ground_state": {"method": "r²SCAN", "program": "dft", "energy_above_hull_meV_per_atom": 67}, "notes_on_the_results": {"notes": ["By their coarse meshes of k-points, the list's energies can be several meV off.", "The crystal lies 67 meV per atom above another structure of this formula, one built by analogy with a form of Bi₂WO₆, in space group C2/m.", "Spins are opposed in all of the Ru–Ru pairs at 4.97 Å and in half at 6.14 Å. The spins form alternating (110) layers, 3.5 Å apart.", "This is the lowest state found from six collinear starts. The list's distances and energies, per Ru, are from rougher runs with fewer k-points, on the structure relaxed from parallel spins. With the two compared states relaxed and with the full k-points, this state lies 14.1 meV per Ru below parallel spins. The list leaves out further states, from +12.9 up."]}}